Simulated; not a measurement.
{"formula": "Ba4BiSbO", "space_group": "I4mm", "property": "Seebeck coefficient against doping and temperature", "of": {"carriers": "electrons"}, "method": {"name": "Boltzmann equation at a constant relaxation time, on HSE06's bands with spin–orbit coupling, as our own script fitted them to its levels and r²SCAN's", "program": "The DFT code and BoltzTraP2 26.3.1", "known_error": "In our tests on 16 doped crystals with gaps under 1 eV in r²SCAN, it missed 66 measured coefficients by 20 μV/K in the median, and nine in ten by under 70. Our checks add no k-points between the lines that a note describes, so a value can occasionally be off by several times what they show, above all where many bands cross near an edge, as in a supercell."}, "notes": ["Each mass is that of one parabolic band with as many electrons and the same conductivity or Seebeck coefficient. Those are of the electrons alone, and count the undoped crystal's own among them.", "The values without an axis are for grains of all orientations side by side.", "While one sign of carrier conducts, the coefficient depends on how the relaxation time changes with energy, and not on its length. The second set of values has scattering in proportion to the density of states, which in doped crystals missed measurements by more, nearly always falling short, and sometimes had the wrong sign.", "Doping only moves the Fermi level in the static crystal's bands, which is crude at 10²¹ per cm³. Phonon drag and polarons are left out, and whether the crystal can be so doped or so heated isn't calculated.", "The remaining notes are on the crystal's structure and ground state.", "The ground state's two gaps alone don't show whether spin–orbit coupling has inverted the bands.", "Without spin–orbit coupling, the gap in r²SCAN+rVV10 of a compound of Pb, Bi or Po can be far wider than the real one, as it is in PbTe and Bi₂Te₃.", "With spin–orbit coupling a gap in r²SCAN+rVV10 is usually too narrow, unless the bands are inverted, so it needn't be nearer the real one than the gap without."], "caution": "Some of these results are doubtful; see the notes after them.", "structure": {"cell": {"a": 5.237, "c": 18.701}, "sites": [["Ba", "2a", 0, 0, 0], ["Ba", "2a", 0, 0, 0.3462], ["Ba", "4b", 0, 0.5, 0.1625], ["Bi", "2a", 0, 0, 0.8028], ["Sb", "2a", 0, 0, 0.5291], ["O", "2a", 0, 0, 0.1426]], "relaxed_in": "r²SCAN+rVV10", "starting_structure": "a calculated one, made by putting other elements into a structure from the Materials Project or the Crystallography Open Database and relaxing it with the learned potential PET-OMat"}, "values": {"net_doping_per_cm3": [1e+18, 1e+19, 1e+20, 1e+21], "seebeck_coefficient_microvolt_per_K": {"300 K": [-321, -143, -47, null], "600 K": [-420, -231, -94, null], "900 K": [-386, -297, -143, null]}, "seebeck_coefficient_with_scattering_by_density_of_states_microvolt_per_K": {"300 K": [-268, -94, -9, null], "600 K": [-353, -164, -26, null], "900 K": [-343, -216, -53, null]}, "seebeck_coefficient_by_axis_microvolt_per_K": {"a": {"300 K": [-320, -142, -47, null], "600 K": [-418, -230, -95, null], "900 K": [-378, -297, -144, null]}, "c": {"300 K": [-335, -157, -48, null], "600 K": [-433, -242, -85, null], "900 K": [-461, -301, -136, null]}}, "conductivity_over_relaxation_time_1e18_per_ohm_m_s": {"300 K": [0.12, 1.1, 7.2, null], "600 K": [0.098, 0.93, 6.8, null], "900 K": [0.096, 0.77, 6.1, null]}, "conductivity_over_relaxation_time_by_axis_1e18_per_ohm_m_s": {"a": {"300 K": [0.16, 1.5, 9.5, null], "600 K": [0.13, 1.2, 9.0, null], "900 K": [0.13, 1.0, 8.1, null]}, "c": {"300 K": [0.033, 0.32, 2.6, null], "600 K": [0.03, 0.3, 2.3, null], "900 K": [0.029, 0.25, 2.0, null]}}, "undoped_seebeck_coefficient_microvolt_per_K": {"300 K": 3, "600 K": -8, "900 K": -22}, "undoped_seebeck_coefficient_with_scattering_by_density_of_states_microvolt_per_K": {"300 K": -221, "600 K": -148, "900 K": -114}, "undoped_seebeck_coefficient_by_axis_microvolt_per_K": {"a": {"300 K": 43, "600 K": 24, "900 K": 4}, "c": {"300 K": -562, "600 K": -441, "900 K": -371}}, "undoped_conductivity_over_relaxation_time_1e18_per_ohm_m_s": {"300 K": 1.4e-06, "600 K": 0.0032, "900 K": 0.053}, "undoped_conductivity_over_relaxation_time_by_axis_1e18_per_ohm_m_s": {"a": {"300 K": 1.9e-06, "600 K": 0.0044, "900 K": 0.074}, "c": {"300 K": 2.7e-07, "600 K": 0.00065, "900 K": 0.011}}, "undoped_carriers_of_each_sign_per_cm3": {"300 K": 5800000000000.0, "600 K": 1.7e+16, "900 K": 3.5e+17}, "fermi_level_above_the_conduction_band_bottom_eV": {"300 K": [-0.03, 0.05, 0.22, null], "600 K": [-0.13, 0.01, 0.2, null], "900 K": [-0.24, -0.06, 0.17, null]}, "conductivity_mass_in_electron_masses": {"300 K": [0.24, 0.26, 0.39, null], "600 K": [0.29, 0.3, 0.41, null], "900 K": [0.35, 0.37, 0.46, null]}, "seebeck_mass_in_electron_masses": {"300 K": [0.26, 0.27, 0.34, null], "600 K": [0.28, 0.29, 0.36, null], "900 K": [0.33, 0.34, 0.41, null]}, "highest_power_factor_over_relaxation_time_1e10_W_per_m_K2_s": {"300 K": 2.3, "600 K": 9.9, "900 K": 23}, "doping_at_that_power_factor_per_cm3": {"300 K": 1e+19, "600 K": 7e+20, "900 K": 9e+20}, "seebeck_coefficient_at_that_power_factor_microvolt_per_K": {"300 K": -146, "600 K": -62, "900 K": -90}, "with_a_coefficient_of_at_least_100_microvolt_per_K": {"highest_power_factor_over_relaxation_time_1e10_W_per_m_K2_s": {"600 K": 6.1, "900 K": 15}, "doping_at_that_power_factor_per_cm3": {"600 K": 5e+19, "900 K": 3e+20}, "seebeck_coefficient_at_that_power_factor_microvolt_per_K": {"600 K": -127, "900 K": -100}}, "gap_of_these_bands_eV": 0.7}, "ground_state": {"method": "r²SCAN+rVV10", "program": "dft", "energy_above_hull_meV_per_atom": 0, "magnetic_order": "none"}, "notes_on_the_results": {"notes": ["The bands are r²SCAN's, corrected by a fit to HSE06's own levels at 55 k-points. Near the edges the fit misses a point that is left out of it by about 10 meV, on average.", "The bands have a gap of 0.70 eV, against a gap of 0.55 eV in r²SCAN with spin–orbit coupling.", "Within 0.3 eV of their bottom, the conduction bands have minima at the zone-boundary point k = (0, 0, 1) (one valley). Here k is in the reciprocal axes of the conventional cell. Valleys with a barrier of under 15 meV between them count as one. Where two bands cross, the interpolation can make the crossing look like a valley.", "The sums count the calculated bands' states within 1.2 eV of the band edges, with BoltzTraP2's limit on the Fermi function's argument (fd._FD_XMAX) set to 60. For the second set, our script finds the mean squared velocity at each energy in bins of 0.005 meV, on up to eight randomly shifted k-meshes.", "BoltzTraP2 interpolated the bands from 157 k-points that symmetry leaves distinct, and misses further points near the edges by about 2 meV. The crystal's lattice planes lie up to 9.4 Å apart, so each k-point near a band edge was put on a line of 12 across the zone, at right angles to those planes. As a check, the sums were repeated with lines of half as many, and with a Fourier series that is smoother from one line to the next, each time with other random shifts. That changes the given tables of Seebeck coefficients and conductivities by 4% or less, with a coefficient's size taken as at least 86 μV/K and at most 500.", "The undoped crystal's own electrons and holes change the coefficient by 10 μV/K or more up to 10¹⁸ per cm³ at 900 K, and the second set's often at heavier doping and lower temperature too. Those values hang on the gap, and on giving electrons and holes the same relaxation time.", "The undoped values hang on the gap, and the coefficient above all on the assumption that electrons and holes have the same relaxation time. At 300 K the two sets disagree even in its sign, so the bands alone don't settle it. At 300 and 600 K they hold only for a perfect crystal, since a real one's defects can outnumber so few carriers.", "A null Seebeck coefficient at one doping is where the Fermi level would lie over 0.5 eV beyond the gap, which wasn't calculated.", "The highest power factor is sought among the dopings of 10¹⁷ to 10²¹ per cm³ that give the coefficient the carriers' own sign, and leave the Fermi level within 0.5 eV of the gap. At 600 and 900 K it is still rising at one of those limits. At 600 and 900 K its coefficient is under 100 μV/K in size, so the carriers' own conduction of heat would leave a poor thermoelectric."]}, "run_times": {"this_property": ["r²SCAN single point, 2 runs (7 atoms): 7 s (36 k-points) and 25 s (147 k-points) on 4 vCPUs.", "r²SCAN single point with band energies, 2 runs (7 atoms, 36 k-points): 15 s (bands at 10 k-points) and 20 s (bands at 50 k-points) on 4 vCPUs.", "r²SCAN+SOC single point with band energies, 4 runs (7 atoms, 36 k-points): from 8 s (bands at 20 k-points) to 95 s (bands at 47 k-points) on 16 vCPUs, summing to 2.8 min.", "r²SCAN+SOC single point with band energies, 3 runs (7 atoms, 36 k-points): from 17 s (bands at 4 k-points) to 27 s (bands at 6 k-points) on 4 vCPUs, summing to 64 s.", "Gaussian-process model of a hybrid's correction to the bands, 4 runs: 1 to 2 s each on 4 vCPUs (Intel Xeon), summing to 6 s.", "HSE06+SOC single point with band energies, 3 runs (7 atoms, 25 k-points, light settings): from 2.5 min (bands at 15 k-points) to 3.6 min (bands at 19 k-points) on 16 vCPUs (AMD EPYC), summing to 9.2 min.", "BoltzTraP2, band interpolation and Boltzmann transport, 3 runs (7 atoms, 20 bands): from 18 s (157 irreducible k-points) to 26 s (115 irreducible k-points) on 4 vCPUs (AMD EPYC), summing to 70 s.", "BoltzTraP2, band interpolation and search for valleys (7 atoms, 20 bands, 78 irreducible k-points): 5 s on 4 vCPUs (AMD EPYC).", "Together these used 3.4 vCPU-hours."]}}